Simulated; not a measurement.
{"formula": "BaZn3Sn4O12", "space_group": "Im-3", "property": "point defect", "of": {"defect": "interstitial H"}, "method": {"name": "r²SCAN supercell at one k-point, searched from several starting structures in PBEsol, corrected for its size, and set against HSE06's band edges", "program": "VASP 6.6.1, with our DFT code for the band edges and the permittivity, and pydefect 0.10.1 for the correction", "known_error": "Hydrogen's levels were 0.07 eV from measured ones on average in eight semiconductors; formation energies were 0.5 eV off for Schottky and Frenkel pairs, nearly all in halides, and a like calculation of neutral oxygen vacancies was 0.8 eV off."}, "notes": ["Charges from +1 to −1 were calculated, in a supercell of 80 atoms whose images lie 11.0 Å apart. There, at one mean-value k-point, away from Γ, VASP relaxed eleven defect structures with PBEsol, and then, with r²SCAN, the best at each charge that the defect held. A relaxation stops, often at its first step in the second functional, once it is predicted to gain under 4 meV more in the first or 8 meV in the second, and that gain is counted. One that runs out of steps may have up to 50 meV left. The size correction (after Kumagai and Oba) uses a static permittivity of 22.", "Only its likeliest places were calculated, so a lower one may have been missed. Only the nearest neighbours are listed, so longer bonds may be left out. HSE06 often makes so wide a gap too narrow, by a few tenths of an eV or, in the widest, by over 2 eV, so levels may lie further from one edge or both than is given, and one just inside the true gap may be missed. The edges' error also passes into the formation energies of charged states, and of those with a shallow or localised carrier.", "The remaining notes are on the crystal's structure and ground state.", "The gap of an oxide of Zn, Cd, In or tetravalent Sn in r²SCAN is often half the real one."], "caution": "Some of these results are doubtful; see the notes after them.", "structure": {"cell": {"a": 7.794}, "sites": [["Ba", "2a", 0, 0, 0], ["Zn", "6b", 0, 0.5, 0.5], ["Sn", "8c", 0.25, 0.25, 0.25], ["O", "24g", 0, 0.1814, 0.3104]], "relaxed_in": "r²SCAN", "starting_structure": "a calculated one from the Alexandria database"}, "values": {"host_band_gap_eV": 2.95, "stable_charges": [1, 0], "transition_levels": [{"charges": "+1/0", "above_valence_band_eV": 2.95, "below_conduction_band_eV": 0.01, "kind": "shallow donor"}], "formation_energy_with_fermi_level_at_valence_band_top_eV": {"+1": -1.9, "0": 1.04}, "formation_energy_with_fermi_level_in_mid_gap_eV": -0.42, "growth_for_these_energies": {"favours_the_defect": "most", "chemical_potentials_from_elements_at_0_K_eV": {"H": -0.71}, "in_equilibrium_with": ["H₂ gas at 1000 K and 1 bar"]}}, "ground_state": {"method": "r²SCAN", "program": "our DFT code", "energy_above_hull_meV_per_atom": 79, "magnetic_order": "none"}, "notes_on_the_results": {"notes": ["Aligned by the mean electrostatic potential, HSE06's valence-band top lies 0.91 eV below r²SCAN's, and its conduction-band bottom 0.16 eV above r²SCAN's, whose gap is 1.89 eV with the supercell's settings. These values leave out spin–orbit coupling, which hardly changes the ground state's gap. Unless it is said below, a deep level stays put while those edges move, so its depth changes by that edge's shift.", "The level (+1/0) is shallow: no deeper state of its electron was found by a search that began in PBEsol, and a hydrogen-like model with a calculated band mass of 0.24 free-electron masses binds it by under 0.01 eV.", "At a charge of +1, it has 1 O at 1.01 Å.", "With the Fermi level at the valence-band top, the formation energy is 6.84 eV at a charge of −1. By these runs that charge is never stable, and in a larger cell the defect may not keep it.", "H₂ is taken as no richer than at 1000 K and 1 bar, and all else is at 0 K. Steam and hydrogen's other gaseous compounds are counted only as solids at 0 K, so in a crystal that hydrogen reduces easily the true formation energy is higher. With the Fermi level less than 1.90 eV above the valence-band top its energy is below zero, so it would form until it had pushed the Fermi level back."]}, "run_times": {"this_property": ["Our DFT code, r²SCAN single point (20 atoms, 32 k-points): 7 s on 4 vCPUs (Intel Xeon).", "Our DFT code, HSE06 single point with band energies (20 atoms, 32 k-points, bands at 1 k-point): 53 s on 16 vCPUs (Intel Xeon).", "Our DFT code, r²SCAN single point with band energies (20 atoms, 5×5×5 k-mesh, bands at 4 k-points): 11 s on 4 vCPUs (Intel Xeon).", "Our DFT code, r²SCAN DFPT Γ-point phonons, permittivity and Born charges with their ground state (20 atoms, 4×4×4 k-mesh, further k-points of its own for the field's response): 71 s on 16 vCPUs (Intel Xeon).", "Our DFT code, r²SCAN DFPT Γ-point phonons with their ground state (20 atoms, 256 k-points): 1.7 min on 16 vCPUs (Intel Xeon).", "pydefect, finite-size charge corrections, 11 runs: 1 to 3 s each on 4 vCPUs (AMD EPYC), summing to 30 s.", "Its runs, timed or not, include those on the perfect crystal, and any on an element, but not those behind its hull of competing phases."]}}